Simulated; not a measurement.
{"material": "amorphous Ba₀.₈La₀.₂O₁.₁ on Si", "family": "amorphous insulators on silicon, germanium and other cubic channels", "design": {"channel": "Si", "host": "Ba", "guest": "La", "share": 0.2, "nitrogen": 0}, "what": "one cell of amorphous Ba₀.₈La₀.₂O₁.₁", "formula": "Ba32La8O44", "method": "Quenched from the melt with the learned potential PET-MAD, which also gave the vibrations, and relaxed with its cell in r²SCAN (our DFT code). The gap with vibrations is from one snapshot, so its difference from the gap at rest is noisy. A gap is at Γ. It passes over one filled level for every 20 anions, and up to as many empty ones that are spread over fewer than ten atoms. Our DFT code is version 0.2.0, and VASP is version 6.6.1, in our patched build r10. PET-MAD gives forces in two ways, as the gradient of its energy and by a quicker direct prediction, which needn't agree with it. This cell was quenched with the gradient, and the glasses in the method's own check against measurements with the direct forces. The optical permittivity is from r²SCAN in VASP.", "check_against_measurements": {"summary": "This method failed its check, against internal photoemission from one group on 12 channels and photoemission from seven groups on silicon. Between channels, a change in the insulator's conduction edge over the channel's valence edge was 0.68 eV off (root mean square), where 0.5 was allowed and predicting no change gives 0.70. A change of insulator was 0.69 eV off for electrons, against 0.64, and 0.87 for holes, against 0.92. Without silica, both were about twice as far off as predicting no change. Against internal photoemission, the conduction edges of insulators other than silica lay 0.5 eV too low on silicon, on average, and 0.5 eV too high on germanium. Barriers for holes were 0.7 eV too high on average, and Al₂O₃'s and HfO₂'s on silicon 0.9 to 2.3 eV too high. Nine of the alloy channels weren't compared, SiGe among them. The channel's gap, which the barrier for electrons subtracts, is unchecked, as are the density, the permittivity and the bonds.", "properties": {}}, "caveats": ["By our own rule, a cell is partly crystallised if its cations' strongest Bragg peak is over half a perfect crystal's. Glassy ones have 0.15 to 0.4 of it, and some lie between.", "The hybrid's gaps of these glasses can miss those of real films by about 2 eV either way. Silica's is 9.9 eV against a measured 8.9 (Afanas'ev and Stesmans, 2000)."], "quench_ps": 13.8, "partly_crystallised": false, "density_g_cm3": 5.153, "optical_permittivity_zz": 3.648, "gap_ev": {"r2scan": 2.398, "hse06": 3.245, "dielectric_dependent_pbe0": 4.149, "dielectric_dependent_pbe0_with_vibrations": 3.935}, "cations": {"Ba": {"anions_around": 4.969, "median_bond_angstrom": 2.666}, "La": {"anions_around": 4.875, "median_bond_angstrom": 2.363}}, "largest_force_left_ev_angstrom": 0.216, "structure_from_learned_potential": {"lattice_angstrom": [[12.565, 0.0, 0.0], [0.0, 12.565, 0.0], [0.0, 0.0, 12.565]], "sites_fractional": [["O", 0.5764, 0.9945, 0.1089], ["La", 0.4824, 0.04, 0.9293], ["O", 0.3685, 0.0376, 0.7709], ["Ba", 0.2588, 0.3384, 0.54], ["O", 0.8115, 0.0138, 0.392], ["O", 0.9489, 0.4114, 0.1877], ["Ba", 0.0072, 0.2788, 0.0383], ["Ba", 0.4114, 0.9054, 0.2123], ["La", 0.0601, 0.4447, 0.3267], ["Ba", 0.1871, 0.7114, 0.1608], ["La", 0.9671, 0.8266, 0.9032], ["Ba", 0.1852, 0.0264, 0.0231], ["O", 0.097, 0.9417, 0.8301], ["Ba", 0.6357, 0.1235, 0.504], ["O", 0.5323, 0.0601, 0.3473], ["O", 0.0377, 0.8104, 0.077], ["Ba", 0.2628, 0.8546, 0.7662], ["O", 0.6421, 0.7119, 0.6096], ["O", 0.6055, 0.9392, 0.8529], ["Ba", 0.7648, 0.0649, 0.7793], ["O", 0.5212, 0.4499, 0.8468], ["O", 0.3498, 0.9102, 0.0049], ["La", 0.5117, 0.1707, 0.1896], ["O", 0.6917, 0.2105, 0.1585], ["Ba", 0.2233, 0.7609, 0.4473], ["Ba", 0.3937, 0.5694, 0.7101], ["O", 0.5432, 0.6897, 0.105], ["O", 0.1909, 0.2217, 0.9475], ["La", 0.6793, 0.9578, 0.2789], ["O", 0.7139, 0.4838, 0.0898], ["Ba", 0.1031, 0.1167, 0.7334], ["Ba", 0.6804, 0.824, 0.994], ["O", 0.8312, 0.7, 0.9057], ["Ba", 0.8946, 0.5578, 0.0401], ["O", 0.2685, 0.3993, 0.7284], ["O", 0.717, 0.3063, 0.4658], ["Ba", 0.5246, 0.38, 0.4153], ["La", 0.5166, 0.6908, 0.4625], ["O", 0.8496, 0.2215, 0.9264], ["O", 0.4442, 0.2454, 0.5607], ["O", 0.1961, 0.1353, 0.5448], ["Ba", 0.665, 0.2992, 0.9625], ["Ba", 0.3933, 0.7186, 0.9717], ["O", 0.3177, 0.1016, 0.1916], ["O", 0.5131, 0.7191, 0.8189], ["O", 0.1506, 0.6074, 0.325], ["O", 0.9964, 0.4431, 0.9221], ["Ba", 0.6836, 0.6049, 0.7972], ["O", 0.6394, 0.8068, 0.3722], ["Ba", 0.3633, 0.2536, 0.8276], ["Ba", 0.9146, 0.3474, 0.7634], ["O", 0.8013, 0.8579, 0.1788], ["O", 0.4686, 0.3581, 0.222], ["O", 0.1966, 0.326, 0.313], ["O", 0.6313, 0.5525, 0.3836], ["O", 0.924, 0.1635, 0.6642], ["Ba", 0.7591, 0.3675, 0.2499], ["Ba", 0.3742, 0.0588, 0.5672], ["O", 0.394, 0.8118, 0.5848], ["Ba", 0.9119, 0.195, 0.4769], ["Ba", 0.3456, 0.535, 0.2873], ["Ba", 0.1868, 0.4914, 0.8932], ["O", 0.8448, 0.9466, 0.9266], ["Ba", 0.8193, 0.0785, 0.072], ["Ba", 0.5118, 0.4919, 0.0539], ["O", 0.5975, 0.1828, 0.8104], ["Ba", 0.1762, 0.1089, 0.3254], ["O", 0.2894, 0.536, 0.0817], ["O", 0.9629, 0.3948, 0.4698], ["Ba", 0.7888, 0.4911, 0.5157], ["O", 0.1455, 0.8838, 0.3035], ["Ba", 0.7815, 0.8395, 0.5206], ["O", 0.016, 0.0687, 0.166], ["La", 0.5454, 0.8523, 0.6999], ["O", 0.2509, 0.6658, 0.8226], ["Ba", 0.6915, 0.6633, 0.2252], ["Ba", 0.5852, 0.3349, 0.6917], ["O", 0.405, 0.5321, 0.4958], ["O", 0.4646, 0.2156, 0.0128], ["La", 0.978, 0.9048, 0.2259], ["O", 0.3736, 0.7331, 0.3281], ["O", 0.758, 0.4435, 0.7034], ["Ba", 0.2894, 0.3037, 0.1227], ["O", 0.6746, 0.9622, 0.6176]]}, "structure_after_r2scan": {"lattice_angstrom": [[11.763, -0.527, -0.639], [-0.527, 13.018, 0.61], [-0.639, 0.61, 13.152]], "sites_fractional": [["O", 0.5674, 0.0065, 0.1006], ["La", 0.4362, 0.0198, 0.948], ["O", 0.2767, 0.0871, 0.8246], ["Ba", 0.226, 0.3546, 0.5573], ["O", 0.8138, 0.0176, 0.4285], ["O", 0.9703, 0.4135, 0.186], ["Ba", 0.9671, 0.2815, 0.0472], ["Ba", 0.399, 0.9212, 0.2363], ["La", 0.1057, 0.4438, 0.3127], ["Ba", 0.1952, 0.7383, 0.1306], ["La", 0.9563, 0.8421, 0.8893], ["Ba", 0.1929, 0.0832, 0.0473], ["O", 0.0036, 0.8939, 0.7229], ["Ba", 0.6381, 0.1207, 0.4911], ["O", 0.5509, 0.0484, 0.3297], ["O", 0.0139, 0.8037, 0.0724], ["Ba", 0.2203, 0.8333, 0.7347], ["O", 0.6594, 0.7082, 0.639], ["O", 0.4286, 0.8988, 0.8197], ["Ba", 0.7522, 0.0799, 0.7671], ["O", 0.5277, 0.4317, 0.8286], ["O", 0.3146, 0.9086, 0.045], ["La", 0.5318, 0.1674, 0.1724], ["O", 0.72, 0.2254, 0.121], ["Ba", 0.2464, 0.7304, 0.4293], ["Ba", 0.3879, 0.5607, 0.7184], ["O", 0.5357, 0.6879, 0.1256], ["O", 0.1714, 0.2806, 0.9819], ["La", 0.6985, 0.9378, 0.3118], ["O", 0.7365, 0.5483, 0.1054], ["Ba", 0.0814, 0.0838, 0.7063], ["Ba", 0.6928, 0.7775, 0.9967], ["O", 0.8401, 0.7031, 0.8997], ["Ba", 0.9275, 0.5746, 0.0485], ["O", 0.2208, 0.4204, 0.7342], ["O", 0.7209, 0.3059, 0.426], ["Ba", 0.5081, 0.3728, 0.3962], ["La", 0.562, 0.6615, 0.4826], ["O", 0.8315, 0.2084, 0.8985], ["O", 0.4506, 0.2132, 0.5249], ["O", 0.1515, 0.1636, 0.5407], ["Ba", 0.6459, 0.2825, 0.9293], ["Ba", 0.3891, 0.7375, 0.9638], ["O", 0.3266, 0.1291, 0.2031], ["O", 0.5491, 0.6836, 0.8612], ["O", 0.1899, 0.6063, 0.2888], ["O", 0.9484, 0.4496, 0.9224], ["Ba", 0.7208, 0.5762, 0.7882], ["O", 0.7037, 0.7881, 0.4131], ["Ba", 0.3239, 0.2784, 0.8554], ["Ba", 0.9317, 0.3364, 0.7657], ["O", 0.8011, 0.871, 0.1916], ["O", 0.5166, 0.3592, 0.1971], ["O", 0.2636, 0.3425, 0.3356], ["O", 0.6368, 0.5484, 0.3858], ["O", 0.8999, 0.1743, 0.651], ["Ba", 0.7518, 0.3756, 0.229], ["Ba", 0.4151, 0.0735, 0.6784], ["O", 0.3652, 0.7565, 0.623], ["Ba", 0.9359, 0.1961, 0.4683], ["Ba", 0.407, 0.5804, 0.2416], ["Ba", 0.1604, 0.5001, 0.8995], ["O", 0.8061, 0.9334, 0.9049], ["Ba", 0.7834, 0.0548, 0.0531], ["Ba", 0.5362, 0.5116, 0.0215], ["O", 0.5552, 0.1668, 0.7874], ["Ba", 0.2839, 0.1485, 0.3923], ["O", 0.3168, 0.5363, 0.0599], ["O", 0.0237, 0.4005, 0.4621], ["Ba", 0.8205, 0.4608, 0.4972], ["O", 0.1786, 0.8585, 0.2774], ["Ba", 0.8067, 0.8681, 0.5809], ["O", 0.0018, 0.0622, 0.1247], ["La", 0.5365, 0.8125, 0.7124], ["O", 0.203, 0.6928, 0.8569], ["Ba", 0.7164, 0.6735, 0.246], ["Ba", 0.5661, 0.3484, 0.6625], ["O", 0.4492, 0.4987, 0.5536], ["O", 0.4478, 0.1918, 0.0045], ["La", 0.9981, 0.905, 0.2047], ["O", 0.4257, 0.7355, 0.3556], ["O", 0.768, 0.4292, 0.6749], ["Ba", 0.3013, 0.3342, 0.1402], ["O", 0.6284, 0.9618, 0.6367]]}, "run_times": ["r²SCAN and HSE06 on the channel's crystal in our DFT code (8 atoms): 26 s on 16 vCPUs (Intel Xeon).", "melt and quench of the insulator on the channel with PET-MAD, 10 runs (209 atoms): 511 to 1,173 s each on 16 vCPUs (AMD EPYC, Intel Xeon).", "r²SCAN relaxation of the stack in our DFT code, 10 runs (209 atoms): 166 to 552 s each on 16 vCPUs (AMD EPYC, Intel Xeon).", "melt, quench and vibrations of the glass with PET-MAD, on its energy's gradient, 6 runs (84 atoms): 1,985 to 2,162 s each on 4 vCPUs (AMD EPYC).", "r²SCAN relaxation of the glass in our DFT code, 6 runs (84 atoms): 263 to 929 s each on 16 vCPUs (AMD EPYC, Intel Xeon).", "levels of the glass in our DFT code, once with HSE06 and twice with dielectric-dependent PBE0, 6 runs (84 atoms): 376 to 564 s each on 16 vCPUs (Intel Xeon)."]}